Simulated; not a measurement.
{"material": "amorphous SiO₂/largely crystalline HfO₂ with an oxide layer of 75% Li and 25% Y", "family": "dipole layers between amorphous silica and largely crystalline hafnia", "design": {"dopant": "Y", "codopant": "Li", "share": 75}, "added_cations_1e14_per_cm2": {"Li": 5.44, "Y": 1.81}, "method": "Learned potentials made this structure. NEP89 quenched the two films, and PET-MAD relaxed them, and then, with every mass set to 25 u, melted the middle of the stack at 5000 K, held it at 3200 K for 4.5 ps, cooled it to 1400 K in 9 ps and then to 100 K, and relaxed it. r²SCAN at 500 eV (PAW, Γ point, dipole correction) then relaxed it for up to 12 steps, towards 0.12 eV/Å. Atoms tagged 0 stayed where the potentials put them, and those tagged 2 moved as one body. The undoped stacks' and crystalline oxides' values were calculated beforehand in the DFT code, with the same PAW files. A threshold shift is the vacuum step of a blank, which is the same stack with a layer of HfO₂, less this stack's.", "check_against_measurements": "This method missed its check: for six elements, differences between mean shifts were 0.32 V off, where 0.25 was allowed and predicting no change gives 0.44. That supports a large change's direction, and not its size. The other quantities are unchecked. No measured shift was compared for Li. Measured with Y alone, in other stacks: −0.14 V for 0.1 nm of its oxide, and −0.22 V for 0.7 nm (Zheng et al., IEEE Transactions on Electron Devices, 2022).", "limits": "There is no silicon channel, gate metal or fixed charge, and the layer was put at the interface by hand. The potentials have no explicit long-range electrostatics. PET-MAD's energies favour large dipoles more than r²SCAN's do, so it probably exaggerates differences between layers. The slab's free faces can set its gap. The melt's height is fixed by an assumed volume for each oxide, which the added thickness mostly repeats.", "note": "This is one small glass. Its step scatters from glass to glass by 0.6 to 1.2 V, depending on the layer, so only the mean of many is a prediction. A state's shares are as the DFT code divides it among the atoms, and another division would give other shares.", "zero_of_the_shifts": "The blank only adds HfO₂ to HfO₂, which should shift nothing, yet its vacuum step lies 0.26 ± 0.05 V from that of the stack with no layer, for an unknown cause. So the zero of these shifts is unsure by about that much, and those from the blank were mostly more negative than the measured ones.", "threshold_shift_of_all_cells_V": {"mean": -0.751, "standard_error": 0.082, "cells": 127, "mean_from_the_stack_with_no_layer": -0.49}, "r2SCAN": {"vacuum_step_hafnia_less_silica_eV": -1.189, "slab_gap_eV": 4.341, "highest_filled_state_shares": {"O": 0.94, "Si": 0.0, "Hf": 0.05, "Y": 0.01, "Li": 0.0}, "lowest_empty_state_shares": {"O": 0.39, "Si": 0.0, "Hf": 0.6, "Y": 0.0, "Li": 0.01}, "threshold_shift_V": -0.101, "largest_force_left_eV_per_angstrom": 0.059, "dopants": {"Li": {"effective_coordination_number": 3.43, "oxygen_bond_angstrom": 2.032, "share_of_its_oxygens_on_Si": 0.5, "share_of_its_oxygens_on_Hf": 0.78}, "Y": {"effective_coordination_number": 5.12, "oxygen_bond_angstrom": 2.275, "share_of_its_oxygens_on_Si": 0.27, "share_of_its_oxygens_on_Hf": 0.82}}, "Si_O_Si_bridges": 42, "oxygens_on_one_Si": 12, "O_O_bonds": 0}, "structure_from_the_learned_potentials": {"cell_angstrom": [10.5, 10.5, 28.0], "elements": "O Si O Si O O O Si Si Si Si O O O O O O O Si O O O O O O O O Si Si O O O Si Si Si Si O O O O O Si O Si Si O O Si O O O Si Si Si O O Si O O O O O O O O O O Si Si O O Si O O O Hf Hf O O O O Hf Hf O O Hf O O O Hf Hf O Hf O O O O O O Hf Hf Hf O Hf Hf O O O O O O O O O Hf Hf Hf O O O O Hf Hf O O O Hf O O Hf O Hf Hf O Hf O O O O Hf O O O O Y Li Li O Li O Li Li Y O O O O Li", "tags": "00011100100010000111001100100010110000110000111000011111110011111011111012211122112222122111112111222211121111111112222122222211112121212212222211111111111111", "positions_angstrom": [[5.39, 8.342, 5.837], [2.246, 3.444, 5.921], [2.34, 6.485, 7.905], [3.81, 7.826, 10.969], [9.095, 5.16, 10.705], [6.43, 4.692, 10.824], [1.194, 2.421, 5.203], [0.856, 8.887, 6.419], [7.839, 4.345, 10.063], [4.861, 2.137, 6.535], [2.404, 6.354, 6.276], [0.125, 1.775, 7.528], [9.577, 9.434, 10.438], [1.341, 10.381, 5.982], [5.27, 7.155, 8.152], [6.27, 3.005, 6.547], [5.158, 4.375, 8.396], [3.324, 3.654, 10.023], [1.498, 1.352, 11.355], [3.991, 4.533, 12.362], [3.773, 2.955, 5.628], [7.704, 4.504, 8.431], [0.436, 8.88, 12.714], [8.965, 1.92, 14.816], [3.962, 6.274, 5.907], [1.108, 8.76, 8.017], [2.48, 8.042, 10.094], [6.443, 4.4, 7.4], [5.823, 9.786, 6.45], [7.312, 9.922, 5.862], [8.452, 9.847, 12.779], [1.628, 7.661, 5.681], [1.801, 4.046, 16.513], [6.964, 1.747, 10.866], [0.986, 2.712, 8.508], [5.941, 8.342, 9.008], [6.418, 5.698, 6.408], [5.719, 9.681, 8.079], [2.577, 0.211, 11.803], [4.406, 6.349, 10.72], [4.353, 1.982, 8.086], [0.433, 1.247, 6.025], [5.031, 0.62, 5.977], [8.786, 10.09, 6.414], [9.879, 9.856, 11.992], [5.006, 8.771, 10.316], [3.544, 8.201, 12.498], [1.553, 7.498, 8.918], [9.752, 8.802, 6.151], [9.444, 0.815, 5.562], [1.853, 4.984, 5.586], [2.686, 4.019, 11.472], [0.142, 5.183, 10.172], [5.295, 5.435, 11.737], [0.021, 0.868, 11.846], [1.989, 2.72, 12.111], [7.781, 9.519, 14.235], [5.453, 2.148, 10.297], [0.121, 3.906, 9.155], [8.699, 10.322, 8.03], [7.505, 8.303, 9.355], [8.069, 2.759, 10.268], [2.361, 4.442, 15.052], [0.309, 6.636, 9.484], [1.477, 1.718, 9.738], [2.088, 3.343, 7.52], [1.429, 5.062, 11.213], [8.311, 9.748, 9.499], [4.601, 3.087, 9.237], [7.307, 0.282, 10.257], [6.864, 8.216, 14.302], [5.295, 6.881, 6.55], [9.042, 9.506, 15.271], [7.828, 0.59, 22.793], [7.5, 9.34, 20.979], [10.136, 0.703, 15.8], [3.718, 7.879, 16.18], [1.014, 7.327, 19.152], [10.269, 0.595, 22.742], [4.972, 9.346, 20.783], [6.422, 5.699, 16.607], [5.073, 9.622, 18.615], [1.138, 4.09, 21.268], [2.578, 4.089, 22.795], [5.019, 7.594, 22.741], [8.974, 5.84, 22.368], [6.574, 4.22, 14.379], [7.828, 4.09, 22.797], [2.251, 2.34, 20.98], [0.028, 2.44, 18.668], [7.038, 6.194, 14.688], [4.274, 0.823, 17.623], [7.078, 2.309, 14.372], [6.128, 7.75, 19.14], [2.578, 0.589, 22.794], [9.12, 1.326, 17.744], [6.754, 0.21, 14.688], [1.19, 0.75, 19.132], [7.5, 2.341, 20.981], [3.723, 5.839, 22.369], [3.724, 9.338, 22.368], [6.388, 4.091, 21.27], [1.945, 7.835, 15.078], [10.092, 5.646, 18.622], [2.157, 9.501, 13.585], [2.25, 9.34, 20.98], [1.187, 0.374, 14.646], [6.162, 3.975, 19.041], [3.946, 6.368, 17.687], [1.075, 4.118, 19.218], [9.172, 6.92, 17.588], [0.897, 5.345, 17.016], [5.425, 9.02, 16.777], [3.2, 3.607, 17.311], [7.376, 2.34, 18.297], [1.137, 0.59, 21.269], [8.974, 2.34, 22.37], [10.269, 4.095, 22.738], [10.223, 2.347, 20.784], [8.974, 3.831, 18.581], [7.829, 7.59, 22.794], [1.138, 7.59, 21.266], [8.974, 9.34, 22.369], [2.578, 7.588, 22.792], [10.222, 9.349, 20.783], [10.222, 5.849, 20.783], [5.722, 5.947, 18.392], [4.447, 6.544, 14.947], [0.398, 9.522, 16.984], [5.026, 0.485, 15.779], [2.25, 5.838, 20.98], [1.269, 9.263, 18.635], [6.388, 7.59, 21.268], [6.606, 2.21, 16.56], [6.387, 0.589, 21.268], [0.914, 2.602, 16.768], [7.501, 5.839, 20.982], [10.269, 7.595, 22.739], [3.138, 8.945, 18.114], [3.723, 2.339, 22.37], [4.973, 2.346, 20.786], [5.018, 4.094, 22.741], [5.019, 0.592, 22.74], [4.972, 5.849, 20.785], [4.553, 4.231, 15.484], [2.467, 5.832, 18.78], [2.657, 1.709, 17.352], [8.932, 6.321, 14.662], [4.382, 2.699, 18.918], [6.901, 1.846, 12.444], [2.589, 6.146, 14.178], [5.125, 7.843, 13.524], [10.221, 7.536, 15.807], [6.444, 0.649, 19.12], [6.046, 6.309, 12.813], [4.818, 2.133, 14.732], [3.804, 9.66, 14.903], [4.258, 0.213, 10.786]]}, "structure_after_r2SCAN": {"cell_angstrom": [10.5, 10.5, 28.0], "elements": "O Si O Si O O O Si Si Si Si O O O O O O O Si O O O O O O O O Si Si O O O Si Si Si Si O O O O O Si O Si Si O O Si O O O Si Si Si O O Si O O O O O O O O O O Si Si O O Si O O O Hf Hf O O O O Hf Hf O O Hf O O O Hf Hf O Hf O O O O O O Hf Hf Hf O Hf Hf O O O O O O O O O Hf Hf Hf O O O O Hf Hf O O O Hf O O Hf O Hf Hf O Hf O O O O Hf O O O O Y Li Li O Li O Li Li Y O O O O Li", "tags": "00011100100010000111001100100010110000110000111000011111110011111011111012211122112222122111112111222211121111111112222122222211112121212212222211111111111111", "positions_angstrom": [[5.39, 8.342, 5.837], [2.246, 3.444, 5.921], [2.34, 6.485, 7.905], [3.831, 7.794, 10.932], [9.119, 5.128, 10.722], [6.463, 4.641, 10.806], [1.194, 2.421, 5.203], [0.856, 8.887, 6.419], [7.878, 4.316, 10.048], [4.861, 2.137, 6.535], [2.404, 6.354, 6.276], [0.125, 1.775, 7.528], [9.643, 9.405, 10.381], [1.341, 10.381, 5.982], [5.27, 7.155, 8.152], [6.27, 3.005, 6.547], [5.158, 4.375, 8.396], [3.385, 3.649, 10.056], [1.609, 1.359, 11.313], [4.072, 4.583, 12.361], [3.773, 2.955, 5.628], [7.704, 4.504, 8.431], [0.535, 8.895, 12.678], [9.18, 2.026, 14.635], [3.962, 6.274, 5.907], [1.108, 8.76, 8.017], [2.504, 8.046, 10.07], [6.443, 4.4, 7.4], [5.823, 9.786, 6.45], [7.312, 9.922, 5.862], [8.562, 9.912, 12.688], [1.628, 7.661, 5.681], [2.003, 4.203, 16.297], [7.018, 1.726, 10.818], [0.986, 2.712, 8.508], [5.941, 8.342, 9.008], [6.418, 5.698, 6.408], [5.719, 9.681, 8.079], [2.703, 0.21, 11.688], [4.439, 6.329, 10.639], [4.353, 1.982, 8.086], [0.433, 1.247, 6.025], [5.031, 0.62, 5.977], [8.786, 10.09, 6.414], [9.989, 9.856, 11.919], [5.018, 8.772, 10.312], [3.566, 8.112, 12.469], [1.553, 7.498, 8.918], [9.752, 8.802, 6.151], [9.444, 0.815, 5.562], [1.853, 4.984, 5.586], [2.75, 4.025, 11.5], [0.17, 5.167, 10.192], [5.361, 5.469, 11.678], [0.135, 0.859, 11.772], [2.087, 2.7, 12.122], [7.923, 9.624, 14.155], [5.504, 2.114, 10.252], [0.121, 3.906, 9.155], [8.699, 10.322, 8.03], [7.511, 8.288, 9.338], [8.118, 2.725, 10.189], [2.527, 4.593, 14.824], [0.329, 6.624, 9.508], [1.55, 1.747, 9.711], [2.088, 3.343, 7.52], [1.465, 5.029, 11.216], [8.341, 9.717, 9.491], [4.632, 3.079, 9.239], [7.335, 0.243, 10.249], [6.992, 8.331, 14.19], [5.295, 6.881, 6.55], [9.203, 9.622, 15.165], [8.134, 0.753, 22.592], [7.806, 9.503, 20.778], [10.321, 0.823, 15.658], [3.929, 8.011, 16.052], [1.291, 7.477, 18.947], [10.574, 0.758, 22.541], [5.277, 9.509, 20.582], [6.643, 5.838, 16.421], [5.342, 9.774, 18.433], [1.443, 4.253, 21.067], [2.883, 4.252, 22.594], [5.324, 7.758, 22.54], [9.279, 6.003, 22.167], [6.768, 4.344, 14.165], [8.134, 4.253, 22.596], [2.556, 2.503, 20.779], [0.297, 2.61, 18.48], [7.234, 6.307, 14.513], [4.511, 0.993, 17.46], [7.289, 2.44, 14.261], [6.405, 7.909, 18.941], [2.884, 0.752, 22.593], [9.378, 1.495, 17.567], [6.944, 0.342, 14.626], [1.469, 0.922, 18.927], [7.806, 2.504, 20.78], [4.028, 6.002, 22.168], [4.029, 9.501, 22.167], [6.693, 4.254, 21.068], [2.124, 7.958, 14.99], [10.35, 5.805, 18.443], [2.284, 9.55, 13.498], [2.556, 9.503, 20.779], [1.372, 0.479, 14.512], [6.444, 4.143, 18.857], [4.184, 6.543, 17.564], [1.365, 4.275, 19.012], [9.373, 7.066, 17.451], [1.095, 5.496, 16.805], [5.638, 9.161, 16.597], [3.423, 3.784, 17.072], [7.642, 2.512, 18.115], [1.442, 0.753, 21.068], [9.28, 2.504, 22.169], [10.574, 4.258, 22.537], [10.528, 2.51, 20.583], [9.248, 3.994, 18.415], [8.134, 7.753, 22.593], [1.443, 7.753, 21.065], [9.279, 9.503, 22.168], [2.883, 7.752, 22.591], [10.527, 9.512, 20.582], [10.527, 6.012, 20.582], [5.968, 6.105, 18.215], [4.624, 6.671, 14.82], [0.599, 9.649, 16.826], [5.17, 0.598, 15.59], [2.556, 6.002, 20.779], [1.503, 9.424, 18.453], [6.693, 7.753, 21.067], [6.852, 2.439, 16.395], [6.692, 0.752, 21.067], [1.144, 2.758, 16.57], [7.806, 6.002, 20.781], [10.574, 7.758, 22.538], [3.383, 9.126, 17.948], [4.028, 2.502, 22.169], [5.278, 2.509, 20.585], [5.324, 4.257, 22.54], [5.324, 0.755, 22.539], [5.277, 6.012, 20.584], [4.718, 4.357, 15.238], [2.714, 5.982, 18.624], [2.884, 1.881, 17.22], [9.121, 6.456, 14.47], [4.688, 2.832, 18.687], [6.994, 1.867, 12.384], [2.799, 6.34, 14.003], [5.268, 7.947, 13.395], [10.401, 7.659, 15.644], [6.719, 0.808, 18.916], [6.146, 6.425, 12.657], [5.009, 2.26, 14.584], [3.988, 9.764, 14.711], [4.33, 0.22, 10.562]]}, "run_times": ["melt and quench of 2 cells with the learned potential PET-MAD, 64 runs (158 atoms): 1,985 to 5,179 s each on 4 vCPUs (AMD EPYC, Intel Xeon).", "r²SCAN relaxation, 127 runs (158 atoms): 90 to 595 s each on 16 vCPUs (AMD EPYC, Intel Xeon).", "HSE06 single point, 4 runs (158 atoms): 403 to 1,016 s each on 16 vCPUs (AMD EPYC, Intel Xeon)."]}